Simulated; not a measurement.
{"formula": "Ta2O5", "space_group": "Cm", "property": "effective masses", "method": {"name": "r²SCAN without spin–orbit coupling or phonons, as the bare bands' conductivity masses, averaged over each edge's carriers at 300 K", "program": "The DFT code and BoltzTraP2 26.3.1"}, "notes": ["A carrier's mass is the harmonic mean over directions.", "The distance to the next band is the least at one k-point, among the states within 0.1 eV of the edge.", "Spin–orbit coupling on its heavy atoms can change the masses markedly.", "Coordinates of k are in the reciprocal axes of the conventional cell.", "The remaining notes are on the crystal's structure and ground state.", "In a wide-gap oxide of Ti, V, Nb, Ta, Mo or W, the gap in r²SCAN is typically 0 to 15% below the measured edge of absorption, by our tests."], "caution": "Some of these results are doubtful; see the notes after them.", "values": {"electron_mass_mₑ": 3.4, "electron_masses_by_direction_mₑ": {"along b": 2.5, "at 13° from c": 3.3, "at 13° from the normal to the bc plane": 5.8}, "electron_density_of_states_mass_mₑ": 4.8, "effective_density_of_conduction_states_at_300_K_per_cm3": 2.6e+20, "conduction_bottom_at": "near k = (0, 0.39, 0.49)", "distance_to_the_next_conduction_band_eV": 0.3, "hole_mass_mₑ": 3.3, "hole_masses_by_direction_mₑ": {"at 11° from c": 1.9, "at 11° from the normal to the bc plane": 4.3, "along b": 5.9}, "hole_density_of_states_mass_mₑ": 5.1, "effective_density_of_valence_states_at_300_K_per_cm3": 2.8e+20, "valence_top_at": "near k = (0.71, 0, −0.7)", "distance_to_the_next_valence_band_eV": 0.02}, "structure": {"cell": {"a": 12.646, "b": 6.989, "c": 7.149, "beta": 121.84}, "sites": [["Ta", "2a", 0, 0, 0], ["Ta", "2a", 0.0483, 0, 0.5536], ["Ta", "2a", 0.4796, 0, 0.4523], ["Ta", "2a", 0.5438, 0, 0.0457], ["Ta", "4b", 0.2739, 0.2641, 0.0405], ["O", "2a", 0.0739, 0, 0.3191], ["O", "2a", 0.3158, 0, 0.161], ["O", "2a", 0.5091, 0, 0.7393], ["O", "2a", 0.5946, 0, 0.3662], ["O", "2a", 0.7285, 0, 0.1449], ["O", "2a", 0.8262, 0, 0.9457], ["O", "2a", 0.9562, 0, 0.7042], ["O", "4b", 0.1249, 0.208, 0.0603], ["O", "4b", 0.165, 0.1949, 0.737], ["O", "4b", 0.4238, 0.2005, 0.9943], ["O", "4b", 0.4255, 0.269, 0.3751]], "relaxed_in": "r²SCAN", "starting_structure": "a calculated one from the Materials Project"}, "ground_state": {"method": "r²SCAN", "program": "dft", "energy_above_hull_meV_per_atom": 56, "magnetic_order": "none"}, "notes_on_the_results": {"notes": ["The remaining notes are on the crystal's structure and ground state.", "The crystal lies 56 meV per atom above another structure of this formula, one built by analogy with a form of Nb₂O₅, in space group C2/c.", "Another structure of this formula, one from the Materials Project in space group C2/m, lies 42 meV per atom below the crystal."], "on_the_method": {"known_error": "We have no test on bands as narrow as its electrons' and holes', whose masses depend strongly on the functional, and whose real carriers often hop as small polarons."}}, "run_times": {"this_property": ["r²SCAN single point with band energies, 5 runs (21 atoms, 48 k-points): from 15 s (bands at 58 k-points) to 46 s (bands at 320 k-points) on 16 vCPUs (AMD EPYC), summing to 2.8 min.", "r²SCAN single point with band energies (21 atoms, 48 k-points, bands at 2 k-points): 29 s on 4 vCPUs (AMD EPYC).", "BoltzTraP2, band interpolation and Boltzmann transport (21 atoms, 8 bands, 563 irreducible k-points): 7 s on 4 vCPUs (AMD EPYC).", "Together these used 47 vCPU-minutes."]}}